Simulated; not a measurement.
{"formula": "La3MgGa2", "space_group": "P-3m1", "property": "optical response and colour of a metal", "method": {"name": "r²SCAN", "program": "dft", "known_error": "In our tests on 21 metals, its reflectance near 633 nm missed the measured one by 4 percentage points in the median, but by 19 to 28 in copper, TiN and AuAl₂, and in an earlier test by 38 in VN."}, "notes": ["The spectrum is that of independent particles, without local fields or spin–orbit coupling. The free electrons' damping isn't calculated, but taken as 0.1 eV. The transitions between bands are smeared by 0.1 eV, and their lifetimes, which would smooth peaks and dips, are left out.", "A reflectance is a flat surface's at normal incidence, and the colour is that of its mirror reflection in daylight. They and ε are means over polarisations. The film is free-standing and has that mean ε, and the sunlight is AM1.5G. The sphere is far smaller than the wavelength, and a value for a range is a mean over photon energy.", "r²SCAN misplaces the f levels of La, so the transitions from or to them are unreliable.", "The lowest plasmon is taken as the first energy at which ε₁ rises through zero with an ε₂ under 2, or under 5 if that zero is sharp. The strongest peak of energy loss can lie far higher. Over 8 eV ε₁ often grazes zero, so the plasmon can be many eV wide, and another zero could have counted. Its energy hasn't been tested against measurement."], "structure": {"cell": {"a": 5.408, "c": 13.325}, "sites": [["La", "2c", 0, 0, 0.2362], ["La", "2d", "1/3", "2/3", 0.0676], ["La", "2d", "1/3", "2/3", 0.5796], ["Mg", "2d", "1/3", "2/3", 0.3247], ["Ga", "1a", 0, 0, 0], ["Ga", "1b", 0, 0, 0.5], ["Ga", "2d", "1/3", "2/3", 0.818]], "relaxed_in": "r²SCAN", "starting_structure": "a calculated one from the Alexandria database"}, "values": {"unscreened_plasma_energy_of_free_electrons_eV": 2.23, "least_unscreened_plasma_energy_over_polarisations_eV": 2.02, "polarisation_of_plasmon_and_onset": "across c", "lowest_plasmon_eV": 11.88, "interband_onset_eV": null, "reflectance_percent": {"450 nm": 61, "550 nm": 62, "633 nm": 60, "650 nm": 60}, "permittivity_at_633_nm": {"ε1": -2.0, "ε2": 27}, "interband_ε2": {"0.5 eV": 51, "0.75 eV": 32, "1 eV": 33, "1.25 eV": 37, "1.5 eV": 33, "2 eV": 26, "3 eV": 11, "5 eV": 6.0}, "plasmonic_quality_−ε1/ε2_at_633_nm": 0.07, "colour_CIELAB": {"L*": 83, "a*": -2, "b*": 1, "C*": 2}, "sunlight_absorbed_by_an_opaque_piece_percent": 40, "daylight_through_a_10_nm_film_percent": 18, "width_of_hyperbolic_range_eV": 0.0, "absorption_of_a_small_sphere_in_water_um2_per_um3": {"400 to 700 nm": 15, "700 to 1350 nm": 3.9}, "mean_interband_ε2_from_800_to_2500_nm": 36}, "ground_state": {"method": "r²SCAN", "program": "dft", "energy_above_hull_meV_per_atom": 61, "magnetic_order": "none"}, "notes_on_the_results": {"notes": ["The free electrons' plasma energy is 2.23 eV (2.3 across c and 2.0 along c). The plasmon is given for light polarised across c, where the crystal conducts best. That polarisation's ε₁ first rises through zero at 0.32 eV, but with an ε₂ of 68 that is too damped to count as a plasmon. The lowest zero that is sharp, or has little loss, is the plasmon at 11.88 eV.", "Up to 8 eV, the mean ε₂ of the transitions between bands has a local peak of 37 at 1.2 eV. For light polarised across c, the ε₂ of the transitions between bands is already over 1 at 0.3 eV, the lowest energy that is looked at, so no onset is given. A clear window, in which it stays under 1 just above the plasmon, is looked for only where the plasmon lies under 5 eV.", "At 633 nm, depending on the polarisation, it reflects 59% across c and 62% along c, a contrast of 3 points.", "The absorption of a small sphere of it in water has no strong, clear peak between 0.5 and 5 eV, but rises to 76 μm² per μm³ by 5 eV. The sphere's plasmon needs ε₁ near −3.5 and a small ε₂.", "From 1.67 eV to 1.93 eV, ε₁ is negative for one polarisation and positive for another, and that is the widest of several such stretches. But to count as hyperbolic it has to be larger in size than ε₂ in both, and no such range is 0.05 eV wide. Within that stretch it comes nearest at 1.76 eV, where ε is 1.4 + 27i across c and −2.9 + 32i along c."]}, "run_times": {"this_property": ["r²SCAN single point with independent-particle optics (12 atoms, 243 k-points, 236 bands, k·p interpolation between the k-points): 4.3 min on 4 vCPUs (Intel Xeon)."]}}